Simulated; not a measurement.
{"formula": "Cs3Cu5O4", "space_group": "P2_1/c", "property": "effective masses", "method": {"name": "r²SCAN without spin–orbit coupling or phonons, as the bare bands' conductivity masses, averaged over each edge's carriers at 300 K", "program": "The DFT code and BoltzTraP2 26.3.1", "known_error": "We have no test on bands as narrow as its holes', whose masses depend strongly on the functional, and whose real carriers often hop as small polarons, while in our tests the electrons' masses of 12 semiconductors were 8% off HSE06's."}, "notes": ["A carrier's mass is the harmonic mean over directions.", "The distance to the next band is the least at one k-point, among the states within 0.1 eV of the edge.", "Values are capped at 50 mₑ. A heavier mass is only rough, and the interpolation's noise can make it far too light.", "Coordinates of k are in the reciprocal axes of the conventional cell.", "The remaining notes are on the crystal's structure and ground state.", "r²SCAN puts Cu's and Ag's filled d levels too high, so such a compound's gap is typically 0.8 to 1.5 eV too narrow, and can close."], "values": {"electron_mass_mₑ": 1.4, "electron_masses_by_direction_mₑ": {"along b": 0.87, "at 7° from [101]": 1.7, "at 14° from [10−1]": 2.6}, "electron_density_of_states_mass_mₑ": 1.5, "effective_density_of_conduction_states_at_300_K_per_cm3": 4.6e+19, "conduction_bottom_at": "Γ", "distance_to_the_next_conduction_band_eV": 0.0, "hole_mass_mₑ": 6.7, "hole_masses_by_direction_mₑ": {"along a": 4.3, "along b": 4.8, "normal to the ab plane": "over 50"}, "hole_density_of_states_mass_mₑ": 8.2, "effective_density_of_valence_states_at_300_K_per_cm3": 5.9e+20, "valence_top_at": "near k = (0.08, 0, 0.41)", "distance_to_the_next_valence_band_eV": 0.0}, "structure": {"cell": {"a": 10.338, "b": 7.524, "c": 14.801, "beta": 106.24}, "sites": [["Cs", "4e", 0.1037, 0.1704, 0.0932], ["Cs", "4e", 0.2764, 0.7011, 0.0817], ["Cs", "4e", 0.3209, 0.0899, 0.8917], ["Cu", "4e", 0.0665, 0.074, 0.3711], ["Cu", "4e", 0.0643, 0.68, 0.74], ["Cu", "4e", 0.2941, 0.5662, 0.8562], ["Cu", "4e", 0.4295, 0.0445, 0.2329], ["Cu", "4e", 0.4716, 0.2057, 0.6276], ["O", "4e", 0.0044, 0.2072, 0.8852], ["O", "4e", 0.1339, 0.6518, 0.8676], ["O", "4e", 0.3995, 0.0742, 0.1074], ["O", "4e", 0.4597, 0.021, 0.3596]], "relaxed_in": "r²SCAN", "starting_structure": "a measured one from the Crystallography Open Database"}, "ground_state": {"method": "r²SCAN", "program": "dft", "energy_above_hull_meV_per_atom": 0, "magnetic_order": "none"}, "notes_on_the_results": {"notes": ["The valence band comes within 0.02 eV of its top at Γ too.", "Holes, whose edge lies at a point near k = (0.08, 0, 0.41): 4.26 mₑ along a, 4.83 along b and 110 normal to the ab plane, with a harmonic mean of 6.65. Their band comes within 0.02 eV of that edge at Γ, where the gap counts as direct. Their density-of-states mass, with all bands and valleys, is 8.22 mₑ. At the edge's own wavevector, the next band lies 0.01 eV lower. Among the states within 0.1 eV of the edge, that vertical distance falls to zero."]}, "run_times": {"this_property": ["r²SCAN single point with band energies, 7 runs (48 atoms, 12 k-points): from 23 s (bands at 8 k-points) to 7.6 min (bands at 320 k-points) on 16 vCPUs, summing to 19 min.", "BoltzTraP2, band interpolation and Boltzmann transport (48 atoms, 18 bands, 379 irreducible k-points): 9 s on 4 vCPUs (AMD EPYC).", "Together these used 5.2 vCPU-hours."]}}